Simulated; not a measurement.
{"formula": "FeTi2O5", "space_group": "Cmcm", "property": "infrared spectrum", "method": {"name": "r²SCAN+U (U = 2.5 eV on Fe and 1.4 eV on Ti), from the harmonic vibrations at Γ and the Born charges, with those charges from Berry phases, and with the electronic permittivity in HSE06", "program": "dft", "known_error": "In our tests of r²SCAN on 200 measured infrared and Raman lines of 41 crystals, half of the frequencies were within 1.6% and nine in ten within 7%, soft ones worst, but no intensity was compared with a measurement; none of those tests was on a magnet."}, "notes": ["In our tests HSE06's electronic permittivity was 5% below the measured one in MnO, and 7 to 25% below PBEsol+U's in four oxides.", "By symmetry, the optical modes are 8Ag + 5B1g + 3B2g + 8B3g, seen in Raman spectra alone; 7B1u + 7B2u + 4B3u, seen in infrared spectra alone; and 3Au, seen in neither.", "The magnetic order has less symmetry than the atoms, and the modes are averaged over its domains, so any splitting that it causes is left out.", "The lines are at their harmonic, transverse frequencies. Stability away from Γ wasn't calculated. Intensities are areas, averaged over directions and for a mole of the formula as it's written. A relative one has the largest as 100, and is null where symmetry forbids the line. Brackets give the direction of the field that is absorbed. Only the main shares of the kinetic energy are given. A line with no motion named may still stretch bonds.", "The remaining notes are on the crystal's structure and ground state.", "In our tests on oxides, the gap in r²SCAN with a U missed measured ones by 0.5 eV on average, and was about as often too wide as too narrow.", "r²SCAN+U can choose the wrong magnetic order, or give one to a crystal that really has none."], "values": {"infrared_active_lines": 18, "strongest_line_cm-1": 384, "its_intensity_km_per_mol": 2708, "total_intensity_km_per_mol": 11682, "highest_polar_longitudinal_frequency_cm-1": 860, "lines": [{"frequency_cm-1": 101, "symmetry": "Au", "relative_intensity": null, "raman_active": false, "kinetic_energy": "Ti 65%, O 35%"}, {"frequency_cm-1": 107, "symmetry": "B1u (∥ c)", "relative_intensity": 0, "raman_active": false, "kinetic_energy": "Ti 62%, O 33%"}, {"frequency_cm-1": 131, "symmetry": "B1g", "relative_intensity": null, "raman_active": true, "kinetic_energy": "Fe 83%"}, {"frequency_cm-1": 161, "symmetry": "B3u (∥ a)", "relative_intensity": 1, "raman_active": false, "kinetic_energy": "Fe 67%, Ti 24%"}, {"frequency_cm-1": 162, "symmetry": "B2g", "relative_intensity": null, "raman_active": true, "kinetic_energy": "O 67%, Ti 33%"}, {"frequency_cm-1": 163, "symmetry": "Ag", "relative_intensity": null, "raman_active": true, "kinetic_energy": "Fe 71%, O 16%"}, {"frequency_cm-1": 167, "symmetry": "B1g", "relative_intensity": null, "raman_active": true, "kinetic_energy": "O 65%, Ti 31%"}, {"frequency_cm-1": 170, "symmetry": "B3g", "relative_intensity": null, "raman_active": true, "kinetic_energy": "Fe 51%, Ti 48%"}, {"frequency_cm-1": 205, "symmetry": "B2g", "relative_intensity": null, "raman_active": true, "kinetic_energy": "Ti 65%, O 35%"}, {"frequency_cm-1": 209, "symmetry": "B1g", "relative_intensity": null, "raman_active": true, "kinetic_energy": "Ti 58%, O 37%"}, {"frequency_cm-1": 215, "symmetry": "B3g", "relative_intensity": null, "raman_active": true, "kinetic_energy": "Ti 37%, Fe 33%, O 30%"}, {"frequency_cm-1": 223, "symmetry": "B2u (∥ b)", "relative_intensity": 0, "raman_active": false, "kinetic_energy": "Ti 50%, O 44%"}, {"frequency_cm-1": 227, "symmetry": "B1u (∥ c)", "relative_intensity": 36, "raman_active": false, "kinetic_energy": "Fe 56%, O 40%"}, {"frequency_cm-1": 259, "symmetry": "B2u (∥ b)", "relative_intensity": 9, "raman_active": false, "kinetic_energy": "Fe 59%, O 32%"}, {"frequency_cm-1": 269, "symmetry": "B1u (∥ c)", "relative_intensity": 39, "raman_active": false, "kinetic_energy": "O 64%, Ti 35%", "motion": "stretches Ti–O"}, {"frequency_cm-1": 275, "symmetry": "Ag", "relative_intensity": null, "raman_active": true, "kinetic_energy": "Ti 86%"}, {"frequency_cm-1": 276, "symmetry": "Au", "relative_intensity": null, "raman_active": false, "kinetic_energy": "O 76%, Ti 24%"}, {"frequency_cm-1": 283, "symmetry": "B3u (∥ a)", "relative_intensity": 18, "raman_active": false, "kinetic_energy": "O 80%, Ti 20%"}, {"frequency_cm-1": 286, "symmetry": "B3g", "relative_intensity": null, "raman_active": true, "kinetic_energy": "O 67%, Ti 31%"}, {"frequency_cm-1": 302, "symmetry": "Ag", "relative_intensity": null, "raman_active": true, "kinetic_energy": "O 86%"}, {"frequency_cm-1": 320, "symmetry": "B2u (∥ b)", "relative_intensity": 58, "raman_active": false, "kinetic_energy": "O 59%, Ti 38%", "motion": "stretches Ti–O"}, {"frequency_cm-1": 321, "symmetry": "B1u (∥ c)", "relative_intensity": 7, "raman_active": false, "kinetic_energy": "O 62%, Ti 25%"}, {"frequency_cm-1": 336, "symmetry": "B2u (∥ b)", "relative_intensity": 0, "raman_active": false, "kinetic_energy": "O 93%"}, {"frequency_cm-1": 348, "symmetry": "Ag", "relative_intensity": null, "raman_active": true, "kinetic_energy": "O 76%, Fe 18%"}, {"frequency_cm-1": 364, "symmetry": "B3g", "relative_intensity": null, "raman_active": true, "kinetic_energy": "O 59%, Ti 31%"}, {"frequency_cm-1": 384, "symmetry": "B3u (∥ a)", "relative_intensity": 100, "raman_active": false, "kinetic_energy": "O 82%", "motion": "stretches Ti–O"}, {"frequency_cm-1": 408, "symmetry": "Ag", "relative_intensity": null, "raman_active": true, "kinetic_energy": "O 66%, Ti 31%", "motion": "stretches Ti–O"}, {"frequency_cm-1": 416, "symmetry": "B1g", "relative_intensity": null, "raman_active": true, "kinetic_energy": "O 91%"}, {"frequency_cm-1": 429, "symmetry": "B2u (∥ b)", "relative_intensity": 26, "raman_active": false, "kinetic_energy": "O 77%, Ti 21%"}, {"frequency_cm-1": 430, "symmetry": "B1u (∥ c)", "relative_intensity": 39, "raman_active": false, "kinetic_energy": "O 79%, Ti 20%", "motion": "stretches Ti–O"}, {"frequency_cm-1": 451, "symmetry": "B3g", "relative_intensity": null, "raman_active": true, "kinetic_energy": "O 94%", "motion": "stretches Ti–O"}, {"frequency_cm-1": 465, "symmetry": "Au", "relative_intensity": null, "raman_active": false, "kinetic_energy": "O 89%", "motion": "stretches Ti–O"}, {"frequency_cm-1": 482, "symmetry": "B3g", "relative_intensity": null, "raman_active": true, "kinetic_energy": "O 69%, Ti 31%"}, {"frequency_cm-1": 486, "symmetry": "Ag", "relative_intensity": null, "raman_active": true, "kinetic_energy": "O 99%", "motion": "stretches Ti–O"}, {"frequency_cm-1": 503, "symmetry": "Ag", "relative_intensity": null, "raman_active": true, "kinetic_energy": "O 51%, Ti 48%"}, {"frequency_cm-1": 504, "symmetry": "B3u (∥ a)", "relative_intensity": 46, "raman_active": false, "kinetic_energy": "O 94%", "motion": "stretches Ti–O"}, {"frequency_cm-1": 553, "symmetry": "B1u (∥ c)", "relative_intensity": 0, "raman_active": false, "kinetic_energy": "O 94%", "motion": "stretches Ti–O"}, {"frequency_cm-1": 603, "symmetry": "B3g", "relative_intensity": null, "raman_active": true, "kinetic_energy": "O 87%", "motion": "stretches Ti–O"}, {"frequency_cm-1": 612, "symmetry": "B2g", "relative_intensity": null, "raman_active": true, "kinetic_energy": "O 98%", "motion": "stretches Ti–O"}, {"frequency_cm-1": 621, "symmetry": "B1g", "relative_intensity": null, "raman_active": true, "kinetic_energy": "O 98%", "motion": "stretches Ti–O"}, {"frequency_cm-1": 634, "symmetry": "B2u (∥ b)", "relative_intensity": 6, "raman_active": false, "kinetic_energy": "O 75%, Ti 25%", "motion": "stretches Ti–O"}, {"frequency_cm-1": 692, "symmetry": "B1u (∥ c)", "relative_intensity": 6, "raman_active": false, "kinetic_energy": "O 92%", "motion": "stretches Ti–O"}, {"frequency_cm-1": 727, "symmetry": "B2u (∥ b)", "relative_intensity": 40, "raman_active": false, "kinetic_energy": "O 86%", "motion": "stretches Ti–O"}, {"frequency_cm-1": 742, "symmetry": "B3g", "relative_intensity": null, "raman_active": true, "kinetic_energy": "O 93%", "motion": "stretches Ti–O"}, {"frequency_cm-1": 764, "symmetry": "Ag", "relative_intensity": null, "raman_active": true, "kinetic_energy": "O 92%", "motion": "stretches Ti–O"}]}, "structure": {"cell": {"a": 3.738, "b": 9.823, "c": 10.126}, "sites": [["Fe", "4c", 0, 0.1923, 0.25], ["Ti", "8f", 0, 0.1337, 0.5665], ["O", "4c", 0, 0.7934, 0.25], ["O", "8f", 0, 0.0456, 0.1117], ["O", "8f", 0, 0.3138, 0.0583]], "relaxed_in": "r²SCAN+U (U = 2.5 eV on Fe and 1.4 eV on Ti)", "starting_structure": "a calculated one from the Materials Project"}, "ground_state": {"method": "r²SCAN+U", "program": "dft", "energy_above_hull_meV_per_atom": 2, "magnetic_order": "antiferromagnetic"}, "notes_on_the_results": {"notes": ["The Born charges, as means over directions and each element's atoms, are 2.31 for Fe, 5.46 for Ti and −2.65 for O."]}, "run_times": {"this_property": ["r²SCAN+U finite-difference Γ-point phonons with their ground state (32 atoms, 81 k-points, spin-polarised): 78 min on 16 vCPUs (AMD EPYC).", "r²SCAN+U single point with Berry-phase polarisation, 27 runs (32 atoms, 140 k-points, spin-polarised): 3.0 to 13 min each on 16 vCPUs, summing to 3.2 h.", "HSE06 single point (32 atoms, 24 k-points, spin-polarised): 6.7 min on 16 vCPUs (AMD EPYC).", "HSE06 DFPT permittivity and Born charges with their ground state (32 atoms, 24 k-points, spin-polarised): 58 min on 32 vCPUs (AMD EPYC).", "Together these used 105 vCPU-hours."]}}